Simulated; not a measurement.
{"formula": "Li2LaPuSe4", "space_group": "P2/m", "property": "effective masses", "method": {"name": "r²SCAN+rVV10 without spin–orbit coupling or phonons, as the bare bands' conductivity masses, averaged over each edge's carriers at 300 K", "program": "The DFT code and BoltzTraP2 26.3.1"}, "notes": ["A carrier's mass is the harmonic mean over directions.", "The distance to the next band is the least at one k-point, among the states within 0.1 eV of the edge.", "The moments are held in their order, which a real crystal may have lost at 300 K. Another order, even of nearly the same energy, can halve or double a heavy mass.", "Values are capped at 50 mₑ. A heavier mass is only rough, and the interpolation's noise can make it far too light.", "In reality an actinide's 5f bands are much changed by spin–orbit coupling and by correlation, which are left out, so the figures for any edge that is made of them are only a rough guide.", "The remaining notes are on the crystal's structure and ground state.", "A partly filled 5f shell has several states in r²SCAN, and a calculation can end in one that is up to 0.1 eV per atom above the lowest, with another gap and another ranking of the magnetic orders.", "r²SCAN puts the filled 5f levels of plutonium too high and the empty ones too low, so the real gap may be much wider than r²SCAN's.", "With spin–orbit coupling a gap in r²SCAN+rVV10 is usually too narrow, so it needn't be nearer the real one than the gap without.", "r²SCAN+rVV10 can choose the wrong magnetic order, or give one to a crystal that really has none."], "caution": "Some of these results are doubtful; see the notes after them.", "values": {"electron_mass_mₑ": 14, "electron_masses_by_direction_mₑ": {"along b": 7.2, "at 11° from [10−1]": 17, "at 7° from [101]": "over 50"}, "electron_density_of_states_mass_mₑ": 16, "effective_density_of_conduction_states_at_300_K_per_cm3": 1.6e+21, "distance_to_the_next_conduction_band_of_its_spin_eV": 0.0, "hole_mass_mₑ": 14, "hole_masses_by_direction_mₑ": {"along b": 7.5, "at 3° from [101]": 14, "at 7° from [10−1]": "over 50"}, "hole_density_of_states_mass_mₑ": 10, "effective_density_of_valence_states_at_300_K_per_cm3": 7.9e+20, "distance_to_the_next_valence_band_of_its_spin_eV": 0.0}, "structure": {"cell": {"a": 6.87, "b": 4.214, "c": 7.325, "beta": 110.67}, "sites": [["Li", "1a", 0, 0, 0], ["Li", "1f", 0, 0.5, 0.5], ["La", "1e", 0.5, 0.5, 0], ["Pu", "1g", 0.5, 0, 0.5], ["Se", "2m", 0.2386, 0, 0.7407], ["Se", "2n", 0.2423, 0.5, 0.2538]], "relaxed_in": "r²SCAN+rVV10", "starting_structure": "a calculated one from the Alexandria database"}, "ground_state": {"method": "r²SCAN+rVV10", "program": "dft", "energy_above_hull_meV_per_atom": 28, "magnetic_order": "antiferromagnetic", "kind_of_order_is_decided_in_this_method": false}, "notes_on_the_results": {"notes": ["Electrons: 7.22 mₑ along b, 17.3 at 11° from [10−1] and 63 at 7° from [101], with a harmonic mean of 14.1. Their density-of-states mass, with all bands and valleys, is 15.8 mₑ. Two bands of one spin meet at the edge, to within 5 meV.", "Holes: 7.50 mₑ along b, 14.0 at 3° from [101] and 130 at 7° from [10−1], with a harmonic mean of 14.1. Their density-of-states mass, with all bands and valleys, is 10.0 mₑ. At the edge's own wavevector, the next band of its spin lies 0.09 eV lower. Among the states within 0.1 eV of the edge, that vertical distance falls to zero.", "The gap of these bands, 0.88 eV, is well under HSE06's, 2.04, so their edges may be other states than the real ones, or have other shapes.", "The magnetic cell is twice as large as the crystal's primitive cell. That folds the bands, so the next band can be the same one, brought from another wavevector.", "The remaining notes are on the crystal's structure and ground state.", "The ground state's moments on plutonium are the spins alone, without the orbital moments that spin–orbit coupling brings. The real moments on plutonium, and their order, may be quite different, or they may vanish.", "The magnetic order is undecided, since the lowest states are too close to rank with confidence.", "The gap depends on the order: in r²SCAN+rVV10 and on the same k-points, another state, with a net moment of 5.0 μB per formula unit, has a gap that is 0.18 eV narrower."], "on_the_method": {"known_error": "We have no test on magnets or on bands as narrow as its electrons' and holes', whose masses depend strongly on the functional, and whose real carriers often hop as small polarons."}}, "run_times": {"this_property": ["r²SCAN+rVV10 single point with band energies, 5 runs (16 atoms, 100 k-points, spin-polarised): from 1.7 min (bands at 44 k-points) to 5.0 min (bands at 320 k-points) on 16 vCPUs (Intel Xeon), summing to 17 min.", "BoltzTraP2, band interpolation and Boltzmann transport (16 atoms, 12 bands, 497 irreducible k-points): 4 s on 4 vCPUs (AMD EPYC).", "Together these used 4.6 vCPU-hours."]}}